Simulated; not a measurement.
{"formula": "Ti3NbV8", "space_group": "R3m", "property": "magnetic ground state among collinear orders", "method": {"name": "r²SCAN", "program": "dft", "known_error": "On metals of V to Ni other than oxides and halides in our tests, it told rightly whether a magnet has a net moment or is an antiferromagnet in 82 of 96, made strong magnets' net moments 14% too large on average, and gave moments to 13 of 22 that have no magnetic order. Its competing phases and elements may have used any of our builds. Put on one zero, their energies agreed within 0.13 meV per atom in nine of ten, but about one magnetic run in fifty ended in another state."}, "notes": ["The moments are spins alone, and a site's is that within a sphere whose radius is about 0.4 of its atom's shortest bond.", "A label such as Ti1 counts that element's sites, in the structure's order.", "Moments that are too large can reverse the polarisation's sign, as they do in iron.", "In our tests r²SCAN made most magnetic metals' net moments too large, a few by over half. A weak moment can be several times too large, and even a large one may not be real."], "caution": "Some of these results are doubtful; see the notes after them.", "values": {"magnetic_order": "ferrimagnetic", "kind_of_order_is_decided_in_this_method": true, "net_moment_μB_per_formula_unit": 3.19, "magnetisation_T": 0.21, "site_moments_μB": {"Ti1": 0.21, "Ti2": 0.68, "Ti3": 0.51, "Nb": -0.08, "V1": 0.15, "V2": -0.78, "V3": 0.25, "V4": 0.21}, "spin_polarisation_at_fermi_level_percent": -37, "list_of_orders": [{"order": "the ground state's order (spins opposed in all of the V2–V3 pairs at 2.54 Å, all of the Ti2–V2 pairs at 2.92 Å and none of the Ti3–V3 pairs at 5.90 Å)", "energy_meV_per_magnetic_atom": 0}, {"order": "spins opposed in all of the V2–V3 pairs at 2.54 Å, all of the Ti2–V2 pairs at 2.92 Å and all of the Ti3–V3 pairs at 5.90 Å", "energy_meV_per_magnetic_atom": 7.1}, {"order": "spins opposed in all of the V2–V3 pairs at 2.54 Å (0.1 μB on Ti and 0.5 μB on only half of the V)", "energy_meV_per_magnetic_atom": 21}]}, "structure": {"cell": {"a": 4.981, "c": 25.063}, "sites": [["Ti", "3a", 0, 0, 0], ["Ti", "3a", 0, 0, 0.1255], ["Ti", "3a", 0, 0, 0.5009], ["Nb", "3a", 0, 0, 0.6256], ["V", "3a", 0, 0, 0.3138], ["V", "3a", 0, 0, 0.813], ["V", "9b", 0.1677, 0.8323, 0.396], ["V", "9b", 0.1654, 0.8346, 0.8973]], "relaxed_in": "r²SCAN", "starting_structure": "a calculated one from the Alexandria database"}, "ground_state": {"method": "r²SCAN", "program": "dft", "energy_above_hull_meV_per_atom": 90}, "notes_on_the_results": {"notes": ["By their coarse meshes of k-points, the list's energies can be several meV off.", "The polarisation is averaged over about 0.1 eV, and is negative since it favours the minority spin.", "Spins are opposed in all of the Ti2–V2 pairs at 2.92 Å and in all of the Ti3–V2 pairs at 2.92 Å.", "This is the lowest state found from 51 collinear starts. The list's distances and energies, per magnetic atom, are from rougher runs with fewer k-points, on the structure relaxed from parallel spins. Some spins of a parallel start turned over by themselves, so there is no relaxed parallel state to compare with. The list leaves out the state without moments, which lies at +24. The atoms that count as magnetic here are 2/3 of the Ti and 1/8 of the V."]}}